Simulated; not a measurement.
{"formula": "C28H32Cl2MnN8O2", "space_group": "P-1", "property": "electric field gradients and quadrupole couplings", "method": {"name": "r²SCAN+rVV10", "program": "dft", "known_error": "In our tests on 74 crystals, none a known magnet or with a U, 83 quadrupole couplings lay typically 10% from the measured ones, but small ones can be far off, and in four salts with nearly degenerate d orbitals Fe's Mössbauer splittings were mostly 1.6 to 3 times too large."}, "notes": ["The gradients are for atoms at rest. Vzz is the tensor's principal value of largest size. A coupling is the size of eQVzz/h, for the isotope's tabulated quadrupole moment Q (Stone, IAEA, INDC(NDS)-0833, 2021). A site's number counts its element's sites in the structure's order.", "The gradients are those of the magnetic state, whose order, uneven filling of the orbitals or slight distortion can give a site a gradient or an asymmetry that the structure's symmetry forbids. Where it makes a site's atoms differ, the largest is given. An NQR line leaves out the hyperfine field of that order, which would split it.", "Our tests had no ²H, and no ¹⁴N in a molecule. Where water or a CH₃, NH₃ or NH₄ group turns, a measured coupling is an average, and can be far smaller.", "The remaining notes are on the crystal's structure and ground state.", "Without a U, the gap in r²SCAN+rVV10 of a compound with moments on an open d shell can be several times too narrow.", "r²SCAN+rVV10 can choose the wrong magnetic order, or give one to a crystal that really has none."], "caution": "The crystal's structure or ground state is in some doubt; see the notes after the results.", "values": {"sites": {"N1": {"Vzz_1e21_V_per_m2": -6.09, "asymmetry": 0.3, "isotope": "14N", "quadrupole_coupling_size_MHz": 3.01, "highest_NQR_line_MHz": 2.49}, "N2": {"Vzz_1e21_V_per_m2": -6.14, "asymmetry": 0.26, "isotope": "14N", "quadrupole_coupling_size_MHz": 3.03, "highest_NQR_line_MHz": 2.48}, "N3": {"Vzz_1e21_V_per_m2": -4.74, "asymmetry": 0.18, "isotope": "14N", "quadrupole_coupling_size_MHz": 2.34, "highest_NQR_line_MHz": 1.86}, "N4": {"Vzz_1e21_V_per_m2": -4.81, "asymmetry": 0.21, "isotope": "14N", "quadrupole_coupling_size_MHz": 2.38, "highest_NQR_line_MHz": 1.91}, "H1": {"Vzz_1e21_V_per_m2": 2.98, "asymmetry": 0.1, "isotope": "2H", "quadrupole_coupling_size_MHz": 0.206, "highest_NQR_line_MHz": 0.16}, "H2": {"Vzz_1e21_V_per_m2": 2.68, "asymmetry": 0.06, "isotope": "2H", "quadrupole_coupling_size_MHz": 0.185, "highest_NQR_line_MHz": 0.142}, "H3": {"Vzz_1e21_V_per_m2": 2.87, "asymmetry": 0.11, "isotope": "2H", "quadrupole_coupling_size_MHz": 0.198, "highest_NQR_line_MHz": 0.154}, "H4": {"Vzz_1e21_V_per_m2": 2.97, "asymmetry": 0.07, "isotope": "2H", "quadrupole_coupling_size_MHz": 0.205, "highest_NQR_line_MHz": 0.157}, "H5": {"Vzz_1e21_V_per_m2": 2.71, "asymmetry": 0.08, "isotope": "2H", "quadrupole_coupling_size_MHz": 0.187, "highest_NQR_line_MHz": 0.144}, "H6": {"Vzz_1e21_V_per_m2": 2.75, "asymmetry": 0.06, "isotope": "2H", "quadrupole_coupling_size_MHz": 0.19, "highest_NQR_line_MHz": 0.146}, "H7": {"Vzz_1e21_V_per_m2": 3.37, "asymmetry": 0.12, "isotope": "2H", "quadrupole_coupling_size_MHz": 0.233, "highest_NQR_line_MHz": 0.182}, "H8": {"Vzz_1e21_V_per_m2": 2.66, "asymmetry": 0.05, "isotope": "2H", "quadrupole_coupling_size_MHz": 0.184, "highest_NQR_line_MHz": 0.14}, "H9": {"Vzz_1e21_V_per_m2": 2.68, "asymmetry": 0.13, "isotope": "2H", "quadrupole_coupling_size_MHz": 0.185, "highest_NQR_line_MHz": 0.145}, "H10": {"Vzz_1e21_V_per_m2": 2.9, "asymmetry": 0.06, "isotope": "2H", "quadrupole_coupling_size_MHz": 0.201, "highest_NQR_line_MHz": 0.154}, "H11": {"Vzz_1e21_V_per_m2": 3.34, "asymmetry": 0.13, "isotope": "2H", "quadrupole_coupling_size_MHz": 0.231, "highest_NQR_line_MHz": 0.18}, "H12": {"Vzz_1e21_V_per_m2": 3.04, "asymmetry": 0.09, "isotope": "2H", "quadrupole_coupling_size_MHz": 0.21, "highest_NQR_line_MHz": 0.162}, "H13": {"Vzz_1e21_V_per_m2": 2.74, "asymmetry": 0.11, "isotope": "2H", "quadrupole_coupling_size_MHz": 0.189, "highest_NQR_line_MHz": 0.147}, "H14": {"Vzz_1e21_V_per_m2": 2.69, "asymmetry": 0.06, "isotope": "2H", "quadrupole_coupling_size_MHz": 0.186, "highest_NQR_line_MHz": 0.143}, "H15": {"Vzz_1e21_V_per_m2": 2.91, "asymmetry": 0.06, "isotope": "2H", "quadrupole_coupling_size_MHz": 0.201, "highest_NQR_line_MHz": 0.154}, "H16": {"Vzz_1e21_V_per_m2": 2.79, "asymmetry": 0.08, "isotope": "2H", "quadrupole_coupling_size_MHz": 0.193, "highest_NQR_line_MHz": 0.148}, "Mn": {"Vzz_1e21_V_per_m2": 3.85, "asymmetry": 0.12, "isotope": "55Mn", "quadrupole_coupling_size_MHz": 30.7, "highest_NQR_line_MHz": 9.18}, "C1": {"Vzz_1e21_V_per_m2": -2.31, "asymmetry": 0.56}, "C2": {"Vzz_1e21_V_per_m2": -1.98, "asymmetry": 0.22}, "C3": {"Vzz_1e21_V_per_m2": 2.38, "asymmetry": 0.69}, "C4": {"Vzz_1e21_V_per_m2": -1.96, "asymmetry": 0.09}, "C5": {"Vzz_1e21_V_per_m2": 3.61, "asymmetry": 0.27}, "C6": {"Vzz_1e21_V_per_m2": 3.14, "asymmetry": 0.06}, "C7": {"Vzz_1e21_V_per_m2": 3.04, "asymmetry": 0.12}, "C8": {"Vzz_1e21_V_per_m2": -2.15, "asymmetry": 0.19}, "C9": {"Vzz_1e21_V_per_m2": -1.92, "asymmetry": 0.17}, "C10": {"Vzz_1e21_V_per_m2": -2.57, "asymmetry": 0.5}, "C11": {"Vzz_1e21_V_per_m2": 3.3, "asymmetry": 0.3}, "C12": {"Vzz_1e21_V_per_m2": 2.42, "asymmetry": 0.64}, "C13": {"Vzz_1e21_V_per_m2": 2.69, "asymmetry": 0.22}, "C14": {"Vzz_1e21_V_per_m2": 3.13, "asymmetry": 0.07}, "O": {"Vzz_1e21_V_per_m2": -13.6, "asymmetry": 0.68, "isotope": "17O", "quadrupole_coupling_size_MHz": 8.41, "highest_NQR_line_MHz": 2.35}, "Cl": {"Vzz_1e21_V_per_m2": 2.42, "asymmetry": 0.35, "Vzz_axis": "at 40° to the line to its nearest atom, an H", "isotope": "35Cl", "quadrupole_coupling_size_MHz": 4.79, "highest_NQR_line_MHz": 2.44}}}, "structure": {"cell": {"a": 8.609, "b": 9.056, "c": 9.63, "alpha": 91.81, "beta": 71.74, "gamma": 96.16}, "sites": [["N", "2i", 0.0592, 0.7672, 0.9505], ["N", "2i", 0.1158, 0.0559, 0.764], ["N", "2i", 0.1404, 0.1322, 0.5422], ["N", "2i", 0.205, 0.5815, 0.8597], ["H", "2i", -0.043, 0.5366, 0.2447], ["H", "2i", -0.0248, 0.8612, 0.6188], ["H", "2i", 0.0434, 0.7925, 0.2694], ["H", "2i", 0.1432, 0.3041, 0.1275], ["H", "2i", 0.2308, 0.2183, 0.3331], ["H", "2i", 0.1957, 0.7248, 0.4199], ["H", "2i", 0.2842, -0.0073, 0.0974], ["H", "2i", 0.2954, 0.3752, 0.8504], ["H", "2i", 0.2934, 0.7534, 0.9828], ["H", "2i", 0.2881, 0.4796, 0.3534], ["H", "2i", 0.3414, 0.0907, 0.9603], ["H", "2i", 0.3089, 0.9141, 0.7005], ["H", "2i", 0.3353, 0.0045, 0.42], ["H", "2i", 0.4278, 0.5304, 0.8725], ["H", "2i", 0.4433, 0.7329, 0.6377], ["H", "2i", 0.4218, 0.2584, 0.6294], ["Mn", "1a", 0, 0, 0], ["C", "2i", 0.0641, 0.5571, 0.821], ["C", "2i", 0.0583, 0.1418, 0.6864], ["C", "2i", 0.0546, 0.3593, 0.4625], ["C", "2i", 0.0253, 0.3274, 0.1216], ["C", "2i", 0.1135, 0.209, 0.4205], ["C", "2i", 0.1085, 0.6273, 0.4557], ["C", "2i", 0.1615, 0.4878, 0.418], ["C", "2i", 0.1983, 0.709, 0.9369], ["C", "2i", 0.2395, -0.0115, 0.6649], ["C", "2i", 0.2561, 0.0341, 0.5264], ["C", "2i", 0.3409, 0.4894, 0.8146], ["C", "2i", 0.4215, 0.4949, 0.6512], ["C", "2i", 0.4677, 0.6303, 0.5773], ["C", "2i", 0.4542, 0.3642, 0.5725], ["O", "2i", 0.2413, 0.0568, 1.0403], ["Cl", "2i", 0.4176, 0.8522, 0.1817]], "relaxed_in": "r²SCAN+rVV10", "starting_structure": "a measured one from the Crystallography Open Database"}, "ground_state": {"method": "r²SCAN+rVV10", "program": "dft", "energy_above_hull_meV_per_atom": 181, "magnetic_order": "ferromagnetic", "kind_of_order_is_decided_in_this_method": false}, "notes_on_the_results": {"notes": ["By Löwdin's projections, Cl's p orbital along the axis of Vzz holds 1.87 electrons, and the two across it 1.92 each on average. These counts move charge from anions to cations, so they compare only between sites with like neighbours, and to about 0.03 electron. In our tests an imbalance of under 0.2 electron followed the gradient poorly.", "The remaining notes are on the crystal's structure and ground state.", "The crystal's relaxation moved far from the starting structure.", "Its volume ends 11% smaller and its cell's c ends 10% shorter than in the measured structure from which it began. The calculation leaves out thermal and zero-point expansion.", "The magnetic order is undecided, since the lowest states are too close to rank with confidence. The spins lie 8.6 Å or more apart and hardly couple, so they would be paramagnetic at all but the lowest temperatures."]}, "run_times": {"this_property": ["r²SCAN+rVV10 single point with electric field gradients (73 atoms, 64 k-points, spin-polarised): 2.3 min on 16 vCPUs (AMD EPYC).", "r²SCAN+rVV10 single point (73 atoms, 64 k-points, spin-polarised): 2.4 min on 16 vCPUs (AMD EPYC).", "Together these used 75 vCPU-minutes."]}}